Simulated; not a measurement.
{"formula": "DyCoC2", "space_group": "Amm2", "property": "phonon-limited electrical resistivity", "method": {"name": "Harmonic phonons and their coupling to the electrons by linear response in r²SCAN, without spin–orbit coupling, and then the Boltzmann equation, whose result our own script scales to the converged plasma energy", "program": "our DFT code", "known_error": "In our tests it gave 0.35 to 1.6 times the measured resistivities of 37 compounds, and typically 0.85 times, but no crystal in those tests has 4f moments."}, "notes": ["The mesh of phonons stands for a supercell 11 Å wide. The electrons' smearing of 0.4 eV, with which the phonons were calculated, can hide a weak charge-density wave. For the sums over the Fermi surface, the phonons and their coupling were interpolated onto a much denser mesh.", "The resistivity that is given without an axis is the inverse of the conductivity's mean over directions, the mean free path is a mean too, and the plasma energy a root mean square.", "The 4f moments of Dy, which would scatter the carriers too, are left out.", "In our tests on 20 superconductors, λ in r²SCAN was typically 1.5 times the value inferred from experiment.", "The remaining notes are on the crystal's structure and ground state.", "The crystal lies 5 meV per atom above another structure of this formula, one built by analogy with a form of SmCoC₂, in space group Cc.", "Dy is calculated as trivalent, with its 4f electrons held in the core, so their moment and levels are left out. Its PAW file is pslibrary's, regenerated with an added f projector that was set by agreement with VASP.", "r²SCAN puts the magnetic metals Cr, Fe and Co too low in energy beside many of their compounds, so one that has been made can seem unstable, most of all where that element is among its competing phases."], "caution": "Some of these results are doubtful; see the notes after them.", "structure": {"cell": {"a": 3.561, "b": 4.467, "c": 5.956}, "sites": [["Dy", "2a", 0, 0, 0], ["Co", "2b", 0.5, 0, 0.3848], ["C", "4e", 0.5, 0.154, 0.693]], "relaxed_in": "r²SCAN", "starting_structure": "a calculated one from the Materials Project"}, "values": {"resistivity_300K_microohm_cm": 55, "resistivity_by_axis_300K_microohm_cm": {"a": 46, "b": 68, "c": 55}, "resistivity_rise_300K_percent_per_K": 0.45, "resistivity_77K_microohm_cm": 5.0, "resistivity_of_8nm_wire_along_best_of_three_axes_300K_microohm_cm": 70, "current_weighted_mean_free_path_300K_nm": 5.5, "drude_lifetime_300K_fs": 19, "electronic_thermal_conductivity_by_wiedemann_franz_300K_W_per_m_K": 13, "plasma_energy_eV": 2.2, "plasma_energy_by_axis_eV": {"a": 2.4, "b": 2.0, "c": 2.1}, "root_mean_square_fermi_speed_1e6_m_per_s": 0.26, "states_of_both_spins_at_fermi_level_per_eV_per_atom": 0.32, "electron_phonon_coupling_lambda": 0.25, "transport_electron_phonon_coupling": 0.26, "phonon_energy_below_which_half_of_the_transport_coupling_lies_meV": 30, "phonon_energy_below_which_half_of_the_resistivity_at_77K_lies_meV": 16}, "ground_state": {"method": "r²SCAN", "program": "our DFT code", "energy_above_hull_meV_per_atom": 5, "magnetic_order_without_4f_moments": "none"}, "notes_on_the_results": {"notes": ["The density of states is averaged over much less than 0.1 eV, and a mean over that range differs from it.", "In μΩ cm, the resistivity is 1207 times the transport coupling, λ_tr, over the square of the plasma energy in eV, times 0.81 for how fully 300 K excites the phonons, and times 1.00 for the rest: the current favours the states that scatter least, and the bands change within kT of the Fermi level. The rise with temperature and the value at 77 K are by Ziman's formula, which at 77 K lay 10 to 80% above the full Boltzmann equation in our tests.", "The wire is a square one along a, the best of three directions at right angles, whose walls scatter every electron diffusely. Wires in other directions may differ: in our two tests on cubic metals, they gave up to 7% more in NiAl, and about twice as much in ReO₃.", "The mean free path isn't scaled to the converged plasma energy, and its convergence with the mesh for the Fermi surface wasn't checked. With an eighth of the points on the mesh for the Fermi surface, the resistivity comes out within 1%, and the wire's differs by under 1%. The density of states on the mesh for the Fermi surface is 4% below the converged one, so λ is probably about as much too low. The figure that is given for the states at the Fermi level is the converged one, and not the mesh's. The phonons' own mesh wasn't refined. At q = (0, 0, 1), q = (0, 0.5, 0.5), q = (0.5, 0, 1) and q = (0.5, 0.5, 0.5) in the reciprocal axes of the cell that is given, where a distortion would double the primitive cell, the phonons are merely interpolated, so an instability there could be missed."]}, "run_times": {"this_property": ["Our DFT code, r²SCAN single point (4 atoms, 180 k-points): 7 s on 4 vCPUs (Intel Xeon).", "Our DFT code, r²SCAN relaxation (4 atoms, 800 k-points, 3 steps): 21 s on 4 vCPUs (Intel Xeon).", "Our DFT code, r²SCAN relaxation (4 atoms, 4,500 k-points, 4 steps): 30 s on 16 vCPUs (Intel Xeon).", "Our DFT code, r²SCAN DFPT electron–phonon coupling with its ground state, Boltzmann resistivity and Eliashberg equations (4 atoms, 972 k-points, 36-point q-mesh, 18,432-point fine k- and q-mesh): 8.2 min on 60 vCPUs (AMD EPYC).", "Together these used 8.4 vCPU-hours."]}}